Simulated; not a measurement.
{"formula": "La3Mo2N6", "space_group": "I4/mmm", "property": "plasma frequency and Fermi velocity", "method": {"name": "r²SCAN", "program": "The DFT code and BoltzTraP2 26.3.1", "known_error": "In our tests on 28 metals, its plasma frequencies missed the measured ones by 13% in the median and were mostly too high, most of all in the magnets Fe and FeSn, at 1.7 and 2.6 times the measured."}, "notes": ["BoltzTraP2 interpolated the bands from 302 irreducible k-points. The sums over the Fermi surface are at 300 K, without spin–orbit coupling. The plasma frequency is Drude's, unscreened. All electrons are taken to have one mean free path λ, which isn't calculated. Correlations that make electrons heavier are left out."], "values": {"plasma_frequency_eV": 3.55, "rms_fermi_velocity_1e5_m_per_s": 4.25, "resistivity_times_mean_free_path_1e-16_ohm_m2": 18.2, "lowest_plasma_frequency_eV": 1.2, "highest_plasma_frequency_eV": 4.26, "resistivity_times_mean_free_path_along_best_axis_1e-16_ohm_m2": 12.7, "resistivity_times_mean_free_path_along_worst_axis_1e-16_ohm_m2": 128}, "structure": {"cell": {"a": 4, "c": 20.01}, "sites": [["La", "2a", 0, 0, 0], ["La", "4e", 0, 0, 0.1808], ["Mo", "4e", 0, 0, 0.4002], ["N", "4e", 0, 0, 0.304], ["N", "8g", 0, 0.5, 0.0867]], "relaxed_in": "r²SCAN", "starting_structure": "a calculated one, made by putting other elements into a structure from the Materials Project or the Crystallography Open Database and relaxing it with the learned potential PET-OMat"}, "ground_state": {"method": "r²SCAN", "program": "dft", "energy_above_hull_meV_per_atom": 53, "magnetic_order": "none"}, "notes_on_the_results": {"notes": ["The plasma frequency is 4.26 eV in the ab plane and 1.20 along c, with a root mean square of 3.55. On their own k-mesh, these sums have 0.39 states per eV and atom at the Fermi level.", "The resistivity times λ is 12.7 × 10⁻¹⁶ Ω m² in the ab plane and 128 along c, with a harmonic mean of 18.2."]}, "run_times": {"this_property": ["r²SCAN single point with band energies (11 atoms, 288 k-points, bands at 60 k-points): 15 s on 4 vCPUs (AMD EPYC).", "r²SCAN single point with band energies, 4 runs (11 atoms, 288 k-points): from 11 s (bands at 157 k-points) to 16 s (bands at 320 k-points) on 16 vCPUs (AMD EPYC), summing to 55 s.", "BoltzTraP2, band interpolation and Boltzmann transport, 3 runs (11 atoms, 6 bands): from 3 s (60 irreducible k-points) to 4 s (302 irreducible k-points) on 4 vCPUs (Intel Xeon), summing to 11 s.", "Together these used 16 vCPU-minutes."]}}